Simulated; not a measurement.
{"what": "the Sn 3d XPS line, atom by atom", "series": ["the Sn 3d line in this stack, by the atom's bonds and depth, with typical atoms of the commonest and the most unlike bondings"], "stack": "amorphous SiO₂ on rutile SnO₂(101)", "model": "The clean cell has 270 atoms and is 12.4 × 11.1 Å in the plane. It repeats 13 Å of rutile SnO₂ and 13 Å of amorphous SiO₂, with no vacuum. The periodic stack has 13 Å of rutile SnO₂(101), at its own lattice, and 13 Å of amorphous SiO₂, with two abrupt interfaces and no hydrogen. The glass was melted and quenched between the crystal's faces, with springs to keep the crystal whole, on the learned potential NEP89, and then annealed on the learned potential PET-MAD, while a restraint kept the layers from polarising along the normal. This one was chosen from 8 that r²SCAN relaxed, by their energies, gaps, built-in fields and odd coordinations. r²SCAN aged it by keeping whichever of 210 local disturbances lowered it, and relaxed its atoms and its period. In r²SCAN its highest filled orbital is a tail state, mostly on one O atom. It is one model of many possible local structures. In HSE06 the clean stack has filled states on O up to 0.5 eV over the crystal's valence edge, which can take a hole from a defect.", "method": "XPS binding energies by ΔSCF in VASP 6.6.1, with plane waves to 420 eV and PAW potentials, in the screened hybrid HSE06, the meta-GGA r²SCAN and the GGA PBEsol, each self-consistent. A binding energy is the total energy with one core electron taken from one atom, less the ground state's, with the atoms held. The valence electrons relax about the hole. The hole is spherical and has no spin, and the other core electrons are frozen, so there are no multiplets, spin–orbit splittings, satellites or widths. The structures were relaxed beforehand in our DFT code's HSE06. The runs have the one k-point (¼, ¼, ¼). The electron leaves the cell, and the hole's periodic images are removed by this study's own solution of Komsa and Pasquarello's model, with the layers' calculated optical permittivities. That leaves a lone hole at its nearest interface, with the thick layer on each side going on for ever, and with any layer of under 8.5 Å between them as it is. No layer has free carriers. The PAW files are O, Si_GW and Sn_d. VASP's warning from BRMIX comes once, as a charged cell's run starts from neutral atoms' densities, and is harmless there. Where mixing didn't settle, a run went on by direct minimisation, and any error from FEXCP is that first try's.", "known_errors": "Against measurements, this study's HSE06 values (r²SCAN's at metals) were off on average by 0.32 eV (28.4%) in 55 shifts of atoms at interfaces or defects (with the right sign in 50 of the 51 of 0.3 eV or more), 0.33 eV (12.1%) in 16 shifts between layers (with the right sign in 16 of the 16 of 0.3 eV or more) and 0.42 eV (42% of a typical shift of 1 eV) in 38 lines counted from another element's or from a metal's Fermi level. Our marks are 25% with nine right signs in ten for each of the first two groups, and 0.5 eV for the third. By those, the first misses. Without GeO₂'s values, whose miss led us to change Ge's PAW file, the first group was 0.29 eV (26.6%) off, and the first misses. 49 more measured values have no calculated one. A measured peak's assignment to a bonding is itself often inferred, and some were measured on another shell, as Ga's and Ge's 3d. As a test of the frozen core, HSE06's shifts between gas molecules were set against all-electron ΔSCF in PySCF: Sn 3d was, in one shift, 0.13 eV (4%) too large. In r²SCAN, a cell of twice the area moved six shifts in three clean stacks by up to 0.04 eV (4% of a shift of 1 eV), and a 4 × 4 mesh of k-points by up to 0.01. A shift between two layers includes this model's interface dipole. Its error can only be judged from the band offsets, which have the functional's own error too.", "conventions": "A shift is positive where the binding energy is higher, and counts from a layer's mean line in the clean stack: Sn 3d from that of the rutile SnO₂. A mean line is that of the layer's regular inner atoms, with their mean initial state and the mean screening of up to three of them. A shift's initial-state part is that of the core's Kohn–Sham level in the ground state, and its final-state part is the rest, which comes from how the hole is screened. Each binding energy is calculated as a difference from the same line in a gas, and put on an absolute scale by the measured Sn 3d₅/₂ at 492.74 eV in SnH₄ (as given in Avanzino and Jolly, Lawrence Berkeley Laboratory report LBL-3932, 1975, on an old scale that is probably about 0.2 eV low). A shift uses no measured value. The valence edge of rutile SnO₂ is its bulk's, at the layer's middle in the clean stack, in each functional's own bands, and a crystal's includes spin–orbit coupling. Its distance from this cell's last filled level is our DFT code's, with r²SCAN's for PBEsol. A measurement from the Fermi level is higher by that level's height over the edge. An IAO charge is an atom's charge in our DFT code's intrinsic atomic orbitals, in HSE06, without the hole. Atoms keep their numbers in the clean stack. A depth counts from the plane that divides two layers, which an interface's own atoms can lie on either side of. Interface 1 is rutile SnO₂(101) under amorphous SiO₂. Interface 2 is rutile SnO₂(101) over amorphous SiO₂.", "mean_lines": [{"line": "Sn 3d", "layer": "rutile SnO₂", "inner_atoms": 30, "of_which_a_hole_counts_in_the_mean": 3, "shift_eV": "the zero", "Sn 3d₅/₂ binding energy from the valence edge of rutile SnO₂, eV": {"HSE06": 483.95, "r²SCAN": 484.61, "PBEsol": 484.79}, "standard_deviation_of_their_initial_state_shifts_in_PBEsol_eV": 0.1, "slope_of_the_layer's_initial_state_shifts_along_z_in_PBEsol_eV_per_nm": 0.12, "part of the line that is screening by the other layers, in the continuum model, eV": 0.04}], "atoms_with_a_hole": [{"atom": "Sn26", "place": "6.5 Å into the rutile SnO₂ from interface 1", "bonds_angstrom": {"O80": 2.047, "O53": 2.059, "O76": 2.067, "O67": 2.068, "O54": 2.071, "O59": 2.078}, "iao_charge": 1.77, "Sn 3d shift, eV": {"HSE06": 0.0, "r²SCAN": 0.0, "PBEsol": 0.0}, "parts_of_PBEsol's_shift_eV": {"initial_state": 0.01, "final_state": -0.01}}, {"atom": "Sn22", "place": "6.4 Å into the rutile SnO₂ from interface 1", "bonds_angstrom": {"O70": 2.052, "O58": 2.054, "O63": 2.055, "O87": 2.059, "O60": 2.06, "O78": 2.075}, "iao_charge": 1.77, "Sn 3d shift, eV": {"HSE06": 0.06, "r²SCAN": 0.06, "PBEsol": 0.05}, "parts_of_PBEsol's_shift_eV": {"initial_state": 0.05, "final_state": 0.0}}, {"atom": "Sn44", "place": "1.3 Å into the rutile SnO₂ from interface 1", "bonds_angstrom": {"O141": 1.97, "O107": 1.989, "O115": 2.01, "O122": 2.016, "O227": 2.119}, "iao_charge": 1.82, "Sn 3d shift, eV": {"HSE06": 0.92, "r²SCAN": 0.86, "PBEsol": 0.77}, "parts_of_PBEsol's_shift_eV": {"initial_state": 0.77, "final_state": 0.0}}, {"atom": "Sn3", "place": "1.3 Å into the rutile SnO₂ from interface 2", "bonds_angstrom": {"O116": 1.981, "O111": 1.991, "O218": 1.993, "O202": 2.085, "O235": 2.107, "O104": 2.117}, "iao_charge": 1.81, "Sn 3d shift, eV": {"HSE06": 0.36, "r²SCAN": 0.36, "PBEsol": 0.34}, "parts_of_PBEsol's_shift_eV": {"initial_state": 0.19, "final_state": 0.15}}, {"atom": "Sn21", "place": "6.5 Å into the rutile SnO₂ from interface 2", "bonds_angstrom": {"O82": 2.037, "O57": 2.046, "O86": 2.05, "O52": 2.062, "O64": 2.071, "O68": 2.094}, "iao_charge": 1.77, "Sn 3d shift, eV": {"HSE06": -0.09, "r²SCAN": -0.09, "PBEsol": -0.09}, "parts_of_PBEsol's_shift_eV": {"initial_state": -0.09, "final_state": 0.0}}], "agreement_of_the_functionals_on_those_shifts": {"margin": 0.1, "all methods": {"on_each_atom's_sign": {"agree": 2, "disagree": 0, "too_close_to_tell": 3}, "on_each_pair's_order": {"agree": 8, "disagree": 0, "too_close_to_tell": 2}}, "r²SCAN against HSE06": {"on_each_atom's_sign": {"agree": 2, "disagree": 0, "too_close_to_tell": 3}, "on_each_pair's_order": {"agree": 8, "disagree": 0, "too_close_to_tell": 2}, "mean_difference": -0.012, "mean_absolute_difference_as_percent_of_the_mean_size": 4.2, "mean_absolute_difference_in_changes_between_atoms_as_percent_of_their_mean_size": 5.0}, "PBEsol against HSE06": {"on_each_atom's_sign": {"agree": 2, "disagree": 0, "too_close_to_tell": 3}, "on_each_pair's_order": {"agree": 8, "disagree": 0, "too_close_to_tell": 2}, "mean_difference": -0.036, "mean_absolute_difference_as_percent_of_the_mean_size": 12.6, "mean_absolute_difference_in_changes_between_atoms_as_percent_of_their_mean_size": 13.4}}, "PBEsol's initial-state shifts of all the Sn atoms, with no hole": [{"layer": "rutile SnO₂", "bonded_to": "five O", "atoms": 4, "mean_eV": 0.52, "range_eV": [0.0, 0.77]}, {"layer": "rutile SnO₂", "bonded_to": "six O", "atoms": 46, "mean_eV": 0.02, "range_eV": [-0.63, 0.57]}], "median minutes for one hole on 32 CPUs, with each functional starting from the last one's orbitals": {"PBEsol": 6.0, "r²SCAN": 7.1, "HSE06": 45.0}, "run_times": ["single points of the ground state in VASP, in PBEsol, then r²SCAN, then HSE06 (270 atoms): 3,866 s on 32 vCPUs (AMD EPYC).", "single points with a core hole in VASP, in PBEsol, then r²SCAN, then HSE06, 5 runs (270 atoms): 2,580 to 4,989 s each on 32 vCPUs (AMD EPYC, Intel Xeon)."]}